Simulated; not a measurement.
{"formula": "Ba6Bi2SbAs", "space_group": "P2_1/c", "property": "orbital make-up of the electronic states", "method": {"name": "r²SCAN+rVV10, with Löwdin's projections of the states", "program": "our DFT code", "known_error": "In our tests on 61 crystals, our DFT code and VASP agreed within 0.05 eV on a centre and 1 point on a share nine times in ten, but another choice of orbitals often changes a share by 10 to 60% of itself, and typically moves a centre by 0.1 eV, or by 0.3 for an early metal's d and 0.7 for a metal's p."}, "notes": ["Our DFT code projects the states on free atoms' orbitals, made orthogonal by Löwdin's method, and our own script averages over energy, so counts and shares are approximate.", "A shell's centre is the mean energy of the middle 80% of its filled states, over all its element's atoms, and its marks are the means around their 10% and 90% points. Its count includes its share of the bonds, so a formally empty shell has one too.", "Energies are from the valence-band top, and states are counted down to −17 eV. A shell may have gaps between its marks, so its centre is a mean and needn't be a level. Weight in a distant band can pull a mark far out, and the centre too.", "The shares of the highest filled and the lowest empty state are means over any states that are degenerate with them. Those within 0.3 eV can differ, since a flatter band nearby can outweigh that state.", "The empty d shell of Ba is projected on for the shares, and not for the counts.", "The d shell of Ba is wide enough to take in part of the neighbours' states, so its weight in the filled states can be too high.", "These states are calculated without spin–orbit coupling, which would split Ba 5p, Bi 6p and Sb 5p.", "The remaining notes are on the crystal's structure and ground state.", "Without spin–orbit coupling, the gap in r²SCAN+rVV10 of a compound of Pb, Bi or Po can be far wider than the real one, as it is in PbTe and Bi₂Te₃.", "With spin–orbit coupling a gap in r²SCAN+rVV10 is usually too narrow, so it needn't be nearer the real one than the gap without."], "caution": "Some of these results are doubtful; see the notes after them.", "values": {"filled_shells": {"Ba 5p": {"electrons_per_atom": 6.0, "centre_eV": -13.3, "lower_mark_eV": -13.5, "upper_mark_eV": -13.1}, "Bi 6s": {"electrons_per_atom": 1.9, "centre_eV": -9.16, "lower_mark_eV": -9.4, "upper_mark_eV": -9.1}, "Bi 6p": {"electrons_per_atom": 4.9, "centre_eV": -0.61, "lower_mark_eV": -1.4, "upper_mark_eV": -0.2}, "Sb 5s": {"electrons_per_atom": 1.8, "centre_eV": -7.43, "lower_mark_eV": -8.1, "upper_mark_eV": -7.4}, "Sb 5p": {"electrons_per_atom": 5.0, "centre_eV": -0.63, "lower_mark_eV": -1.6, "upper_mark_eV": -0.1}, "As 4s": {"electrons_per_atom": 1.8, "centre_eV": -8.7, "lower_mark_eV": -10.1, "upper_mark_eV": -8.6}, "As 4p": {"electrons_per_atom": 5.0, "centre_eV": -0.8, "lower_mark_eV": -1.7, "upper_mark_eV": -0.2}}, "shares_within_0.3_eV_of_the_valence_band_top_percent": {"Bi 6p": 32, "Sb 5p": 27, "Ba 5d": 24, "As 4p": 12, "the rest": 4}, "shares_within_0.3_eV_of_the_conduction_band_bottom_percent": {"Ba 5d": 36, "Bi 6p": 8, "Bi 6s": 6, "Sb 5s": 2, "As 4s": 2, "Sb 5p": 2, "As 4p": 1, "the rest": 43}, "shares_of_the_highest_filled_state_percent": {"Sb 5p": 35, "Bi 6p": 26, "Ba 5d": 22, "As 4p": 11, "the rest": 6}, "shares_of_the_lowest_empty_state_percent": {"Ba 5d": 25, "Bi 6s": 9, "Bi 6p": 5, "Sb 5s": 3, "As 4s": 2, "the rest": 56}}, "structure": {"cell": {"a": 8.48, "b": 9.148, "c": 14.705, "beta": 125.13}, "sites": [["Ba", "4e", 0.1251, 0.1823, 0.4336], ["Ba", "4e", 0.2535, 0.6948, 0.4304], ["Ba", "4e", 0.3985, 0.0697, 0.257], ["Bi", "4e", 0.2215, 0.0807, 0.7494], ["Sb", "2a", 0, 0, 0], ["As", "2d", 0.5, 0, 0.5]], "relaxed_in": "r²SCAN+rVV10", "starting_structure": "a calculated one from the Alexandria database"}, "ground_state": {"method": "r²SCAN+rVV10", "program": "our DFT code", "energy_above_hull_meV_per_atom": 56, "magnetic_order": "none"}, "notes_on_the_results": {"notes": ["The highest energy at which Ba 5p holds most of the states is −13.06 eV, and the next band begins 3.70 eV above that.", "The rest of the states lies in shells that aren't named, such as most elements' outer s, or in no orbital, as between the atoms. At the conduction-band bottom it is so large that the named shells are a poor description. Most metals' empty p shells aren't projected on, so their neighbours' counts and shares take in part of that weight."]}, "run_times": {"this_property": ["Our DFT code, r²SCAN+rVV10 single point with density of states, 2 runs (20 atoms, 48 k-points, 210-point k-mesh for the density of states): 2.3 to 2.5 min each on 16 vCPUs (AMD EPYC).", "Of these, the runs added for the analysis of the shells (methods run: r²SCAN+rVV10) used 40 vCPU-minutes.", "Of these, the runs added for the analysis of the band edges (methods run: r²SCAN+rVV10) used 36 vCPU-minutes.", "A calculation may also rest on runs that weren't added for it."]}}